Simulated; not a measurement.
{"formula": "BiCuO2", "space_group": "P2_1/m", "property": "point defect", "of": {"defect": "Ni on Cu's site"}, "method": {"name": "DD-RSH-CAM supercell at one k-point, with the atoms held where r²SCAN+rVV10 left them after a search in PBEsol, and corrected for its size", "program": "VASP 6.6.1, with our DFT code for the band gap and the permittivities, and pydefect 0.10.1 for the correction", "known_error": "Only four levels of V to Ni in semiconductors were checked, which were 0.5 eV from measured ones on average and up to 1.2."}, "notes": ["Charges from +3 to −1 were calculated, in a supercell of 64 atoms whose images lie 9.7 Å apart. There, at one mean-value k-point, away from Γ, VASP relaxed 22 defect structures with PBEsol, and then, with r²SCAN+rVV10, the best at each charge that the defect held. A relaxation stops, often at its first step in the second functional, once it is predicted to gain under 4 meV more in the first or 8 meV in the second, and that gain is counted. One that runs out of steps may have up to 50 meV left. The size correction (after Kumagai and Oba) uses a static permittivity of 7 to 37 by axis.", "Where Ni has a partly filled d or f shell, its levels are less sure, since its structures and spins come from semilocal functionals, and a hybrid too can misplace such a shell.", "Only the nearest neighbours are listed, so longer bonds may be left out.", "The remaining notes are on the crystal's structure and ground state.", "r²SCAN binds monovalent Cu in oxides too weakly against divalent Cu and the metal, by about 0.1 eV for each Cu atom in our test against measurement. So it makes Cu₂O unstable against CuO and Cu, though the real one is stable.", "r²SCAN+rVV10 puts Cu's and Ag's filled d levels too high, so such a compound's gap is typically 0.8 to 1.5 eV too narrow, and can close."], "caution": "The crystal's structure or ground state is in some doubt; see the notes after the results.", "values": {"host_band_gap_eV": 2.48, "stable_charges": [1, 0], "transition_levels": [{"charges": "+1/0", "above_valence_band_eV": 2.11, "below_conduction_band_eV": 0.37}]}, "structure": {"cell": {"a": 6.019, "b": 3.559, "c": 6.624, "beta": 117.71}, "sites": [["Bi", "2e", 0.0864, 0.25, 0.2723], ["Cu", "2e", 0.4667, 0.25, 0.8393], ["O", "2e", 0.1248, 0.25, 0.6964], ["O", "2e", 0.7994, 0.25, 0.9205]], "relaxed_in": "r²SCAN+rVV10", "starting_structure": "a calculated one from the Materials Project"}, "ground_state": {"method": "r²SCAN+rVV10", "program": "our DFT code", "energy_above_hull_meV_per_atom": 63, "magnetic_order": "none"}, "notes_on_the_results": {"notes": ["VASP then ran DD-RSH-CAM on three of the defect's structures and on the perfect cell, with the atoms held. Those are the states that were stable in r²SCAN or might become so, with any other spin that lay lowest in PBEsol but that neither of the two could hold, and the hybrid hasn't tested any other charge. The valence-band top is the perfect cell's highest level, moved by r²SCAN's step from its k-point to the true top, and the gap of 2.5 eV is DD-RSH-CAM's by our DFT code. These values leave out spin–orbit coupling, which narrows the ground state's gap by 0.07 eV. DD-RSH-CAM's share of exact exchange falls from 100% at short range to 15% at long range, which is the inverse of the crystal's electronic permittivity, and is half way between at 0.4 Å. In our tests DD-RSH-CAM gives Cu₂O its measured gap, but makes those of CuCl, CuBr and CuI 0.5 to 0.8 eV too wide.", "As the Fermi level rises through the gap, the defect's charge goes from +1 to 0. (+1/0) lies 2.11 eV above the valence-band top and 0.37 eV below the conduction-band bottom. No negative state was found to be stable in the gap.", "Counting from the valence-band top, the study from r²SCAN+rVV10's energies, in HSE06's gap of 1.8 eV, has (+1/0) at 0.92 eV; (0/−1) at 1.74 eV. That puts (+1/0) 0.91 eV and (0/−1) 0.09 eV below HSE06's conduction-band bottom.", "At a charge of +1, with two unpaired electrons and 67% of the atoms' spin on one Ni, it has 2 O at 1.79 Å, where Cu had 2 O at 1.82 Å. At a charge of 0, with one unpaired electron and 82% of the atoms' spin on one Ni, it has 2 O at 1.79 Å, where Cu had 2 O at 1.82 Å.", "The remaining notes are on the crystal's structure and ground state.", "Learned potentials relaxed some other structures of this formula and put them higher, and DFT didn't calculate them, so one may still be lower."]}, "run_times": {"this_property": ["Our DFT code, r²SCAN DFPT permittivity and Born charges with their ground state (8 atoms, 180 k-points, further k-points of its own for the field's response): 20 s on 16 vCPUs (AMD EPYC).", "Our DFT code, RPA@r²SCAN dielectric matrix at one q-point with its ground state (8 atoms, 9 k-points, 1,127 empty bands, 150 eV screening cutoff): 19 s on 16 vCPUs (AMD EPYC).", "Our DFT code, DD-RSH-CAM single point (8 atoms, 128 k-points): 43 s on 16 vCPUs (AMD EPYC).", "Our DFT code, DD-RSH-CAM's screened stand-in single point with band energies (8 atoms, 128 k-points, bands at 2 k-points): 81 s on 16 vCPUs (AMD EPYC).", "Our DFT code, r²SCAN single point, 2 runs (8 atoms): 7 s (80 k-points) and 12 s (288 k-points) on 4 vCPUs (AMD EPYC).", "Our DFT code, r²SCAN single point with band energies, 3 runs (8 atoms, 80 k-points): from 9 s (bands at 42 k-points) to 17 s (bands at 153 k-points) on 4 vCPUs (AMD EPYC), summing to 35 s.", "Our DFT code, HSE06 single point with band energies (8 atoms, 128 k-points, bands at 2 k-points): 60 s on 16 vCPUs (AMD EPYC).", "Our DFT code, r²SCAN single point with band energies (8 atoms, 150 k-points, bands at 4 k-points): 9 s on 4 vCPUs (AMD EPYC).", "Our DFT code, r²SCAN DFPT Γ-point phonons, permittivity and Born charges with their ground state (8 atoms, 180 k-points, further k-points of its own for the field's response): 44 s on 16 vCPUs (AMD EPYC).", "pydefect, finite-size charge corrections, 25 runs: 2 to 3 s each on 4 vCPUs, summing to 59 s.", "Its runs, timed or not, include those on the perfect crystal, and the semilocal search for the defect's structures."]}}